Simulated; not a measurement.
{"material": "amorphous Ba₃₉Al₃₃Si₁₈B₁₀ oxynitride with 34% N", "nominal_atomic_percent": {"Al": 15.05, "B": 4.56, "Ba": 17.79, "N": 18.49, "O": 35.89, "Si": 8.21}, "how_its_cells_were_made": "The learned potential PET-MAD-S 1.6 cooled 6 melts of about 101 atoms (starting temperature 3900 to 4500 K) at 110 to 120 K/ps, with its pressure corrected to DFT's, to 45% of their starting temperature, and then to 300 K in a few ps. VASP, in r²SCAN+rVV10 without spin, then relaxed each glass's atoms and volume at 0 K. Springs kept the hot anions from pairing. So fast a quench leaves more disorder than a real glass has, and the composition may really crystallise or unmix.", "cell": "Number 6 of 6. One cell's values scatter about the glass's.", "atoms_in_the_cell": {"Al": 15, "B": 4, "Ba": 18, "N": 19, "O": 36, "Si": 9}, "structure": {"method": "A learned potential's quench, last relaxed in r²SCAN+rVV10 by our DFT code.", "cubic_cell_side_angstrom": 11.698, "positions_angstrom": {"Al": [[10.77, 1.65, 6.26], [2.7, 9.64, 6.14], [3.21, 6.54, 5.64], [5.41, 10.18, 0.97], [8.77, 9.01, 9.28], [11.29, 2.33, 11.23], [6.0, 3.26, 9.11], [3.81, 10.57, 3.66], [5.9, 5.41, 6.93], [6.05, 0.77, 2.89], [2.5, 0.89, 5.84], [1.9, 6.51, 3.06], [8.56, 6.33, 1.87], [10.16, 3.67, 1.36], [5.68, 10.42, 9.72]], "B": [[9.52, 11.02, 7.53], [2.92, 8.69, 1.8], [4.26, 1.05, 8.0], [3.65, 10.29, 8.63]], "Ba": [[0.73, 0.23, 8.89], [11.26, 7.66, 7.11], [7.4, 1.32, 6.78], [6.18, 9.38, 6.49], [8.55, 0.41, 10.76], [5.44, 7.25, 2.47], [6.38, 7.0, 10.31], [3.73, 1.2, 11.61], [9.21, 10.23, 4.0], [11.64, 10.14, 0.6], [2.92, 6.99, 8.62], [10.67, 5.05, 4.31], [3.99, 3.65, 3.38], [7.1, 3.42, 0.57], [0.45, 1.16, 3.31], [9.47, 4.2, 8.78], [1.69, 3.72, 7.07], [10.79, 6.99, 11.14]], "N": [[3.78, 9.29, 0.76], [9.03, 3.01, 2.6], [3.93, 6.12, 11.18], [3.45, 11.1, 5.32], [3.03, 3.65, 0.74], [9.92, 1.31, 4.72], [1.18, 5.4, 11.6], [2.44, 7.35, 1.58], [7.22, 1.24, 4.14], [2.64, 9.31, 3.08], [11.68, 10.27, 3.12], [4.11, 9.35, 9.65], [4.59, 11.42, 8.49], [5.27, 10.87, 2.67], [0.37, 3.05, 9.78], [1.78, 8.09, 10.77], [6.56, 4.85, 8.44], [7.07, 9.54, 9.03], [0.2, 3.0, 1.19]], "O": [[11.08, 0.61, 11.14], [3.72, 8.17, 6.18], [2.15, 10.83, 10.89], [7.29, 8.41, 4.37], [6.71, 8.95, 0.77], [4.99, 3.52, 10.58], [3.0, 1.32, 7.51], [10.71, 3.37, 6.62], [8.61, 10.72, 1.46], [10.02, 5.42, 1.52], [2.7, 4.36, 9.64], [1.4, 4.85, 2.68], [9.33, 7.36, 9.07], [9.05, 8.03, 1.63], [0.42, 5.68, 9.02], [1.12, 9.28, 5.49], [3.41, 6.25, 3.95], [2.51, 10.03, 7.88], [9.1, 9.27, 11.06], [8.6, 10.67, 6.61], [9.41, 7.05, 5.5], [7.19, 5.96, 0.86], [0.6, 7.5, 3.7], [5.15, 2.1, 8.04], [6.79, 6.38, 5.84], [9.99, 10.14, 8.5], [5.41, 1.99, 1.87], [9.97, 0.66, 7.61], [5.78, 11.25, 11.3], [2.6, 2.19, 4.68], [1.61, 6.17, 6.26], [4.24, 5.36, 6.48], [0.72, 1.0, 6.21], [7.45, 2.38, 9.54], [9.64, 3.1, 11.44], [8.04, 6.03, 3.52]], "Si": [[8.71, 1.91, 3.76], [1.05, 4.55, 10.02], [2.93, 9.38, 10.93], [8.33, 9.27, 0.83], [1.44, 4.17, 1.14], [3.69, 4.44, 11.05], [0.98, 9.14, 3.82], [2.39, 6.76, 11.69], [7.93, 7.0, 4.84]]}}, "density": {"method": "The volume that VASP's r²SCAN+rVV10 gave after the learned potential's quench.", "known_error": "It was 4% from the measured density (root mean square) in 45 oxide glasses and dense films.", "g_per_cm3": 4.16}, "thermal_conductivity": {"method": "Calculated by the harmonic theory of Allen and Feldman, in r²SCAN+rVV10 without spin, by our plane-wave PAW DFT code. That relaxed the cell's atoms again at its volume, to 0.003 eV/Å, and found its force constants by perturbation theory, at 500 eV and Γ. They were interpolated to 4×4×4 wavevectors, with the long-ranged forces of the Born charges. A mode's diffusivity sums its couplings to the others by the heat flux, and we gave that sum's delta function a Gaussian's standard deviation of 1.2 meV, which is four spacings of the lower half of the modes. The modes have Bose–Einstein statistics, and the structure is frozen at every temperature. Anharmonicity, the long free paths of sound waves, any electrons' heat and a film's interfaces are left out.", "known_error": "It usually reads low, and it failed its check on films. For about 55 bulk oxide glasses at room temperature, it gave a median 0.8 of the measured value, and 0.65 to 1.1 for eight in ten. About a quarter of those were measured as diffusivities, which we multiplied by our own heat capacities. For 19 oxide and nitride films the median was 0.8 too, but that range was 0.5 to 1.6, and it predicted the changes between one laboratory's films no better than assuming none. In–Zn and In–Ga–Zn oxides read 0.45 to 0.75, and no oxide of Hf or Zr could be checked. Other temperatures are nearly unchecked, and the cold values can be much lower still, as Si₃N₄'s was at 100 K.", "cautions": ["Some of these results are doubtful; see the notes after them."], "at_300_k_w_per_m_k": 0.542, "along_x_y_and_z_at_300_k_w_per_m_k": [0.509, 0.519, 0.598], "by_temperature_w_per_m_k": {"100 K": 0.31, "150 K": 0.403, "200 K": 0.466, "250 K": 0.51, "300 K": 0.542, "400 K": 0.583, "500 K": 0.607, "600 K": 0.622}, "notes_on_the_results": {"cautions": ["In this cell, some interpolated modes away from Γ are imaginary, and are left out."]}}, "dielectric_response": {"method": "Perturbation theory in r²SCAN+rVV10 by our DFT code, on a shifted 2×2×2 mesh, with the ions' part from the harmonic modes at Γ. One soft mode can dominate that part in a cell.", "known_error": "These weren't themselves checked against measurements. In 356 oxide cells both constants were a median 2% above those of a method in VASP, whose static constant erred by about 25% against measured oxides. That one was 1.6 to 1.8 times too high for five of nine films with much La or Zr, and only 0.4 to 0.6 of the four highest measured constants, those of Nb₂O₅, SrTa₂O₆, LaLuO₃ and a bismuth borate.", "electronic_dielectric_constant": 3.42, "static_dielectric_constant": 13.1, "mean_born_charges_e": {"Al": 2.42, "B": 1.94, "Ba": 2.64, "N": -2.3, "O": -2.04, "Si": 2.84}}, "run_times": ["r²SCAN+rVV10 relaxation, perturbation theory with a field and Allen–Feldman sums in our DFT code (101 atoms): 583 s on 16 vCPUs (AMD EPYC)."]}